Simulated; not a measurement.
{"property": "core-level binding energies and their shifts (XPS)", "surface": "bare Ru(0001)", "species": "RuO4 (ruthenium tetroxide), adsorbed whole. Its Ru is bonded to 1 Ru of the surface; 2 of its O are each bonded to 2 Ru of the surface; 1 of its O is bonded to 3 Ru of the surface.", "structure_from": "r²SCAN+rVV10 in our DFT code relaxed it, after a search with a learned potential. It's the lowest structure found in which the adsorbate stays whole, but the search also met a lower product of a reaction. In that functional it lies at -5.27 eV from the clean slab and the free adsorbate.", "series": ["Core levels after adsorption of compounds of Ru on bare Ru(0001), changing the ligands", "Core levels after adsorption of RuO4 on the close-packed faces of bare metals, changing the metal", "Core levels after adsorption of RuO4 on the metals, nitrides and oxides that meet in selective deposition, changing the surface", "Core levels after adsorption of RuO4 on Ru(0001), changing how the surface is ended"], "slab": "The slab was cut from the bulk crystal, with 4 atomic layers. The lowest 2 are held at the bulk's places. Here its cell has 65 Ru and 4 O in all, on 1.01 nm², which makes 0.99 of the added species per nm².", "definition": "A binding energy is the energy that takes one electron out of that atom's core shell, with the other electrons relaxed and the nuclei held, as in the main line of an X-ray photoelectron spectrum (XPS). It counts from the Fermi level. For a shift from a gas, the clean face's work function is added. A shift is this line less the other, so that a positive one is a higher binding energy. Its initial-state part is the change in the depth of the shell's Kohn–Sham level without a hole, and its final-state part is the rest, which is negative where the hole is better screened. Satellites, multiplets and vibrations are left out.", "method": "Plane-wave PAW DFT in VASP 6.6.1, in r²SCAN, RPBE and PBEsol, all on that one structure, with a cutoff of 450 eV, real-space projectors, Gaussian smearing of 0.15 eV, a shifted 3×3 mesh, and the Coulomb kernel cut off across the vacuum. The PAW files are Ru and O. Each energy is the difference of two self-consistent total energies, with and without the hole (ΔSCF). The hole is spherical and has no spin, and the rest of the core is frozen. The runs have no spin. The electron goes to the Fermi level. Our own classical correction, for a charge and its mirror image with the calculated dipole, takes out the repulsion of the hole's periodic images. Charges are Bader's, from critic2, and count the hole's own. They're only a rough guide to a shift, since a hole makes its atom's basin swell, and the border between two atoms of one element moves easily. So a species' gain of Bader electrons overstates what the hole draws from the slab, most of all where its atom is bonded to the surface. A bond here is a distance within about 0.4 Å of the sum of two covalent radii.", "scale": "The calculation gives only differences, so each functional is made to match one measured line of each element, which no shift depends on: Ru 3d5/2 at 280 eV from the Fermi level in ruthenium (as given by the X-Ray Data Booklet); O 1s at 539.9 eV in H2O gas (as given by Ozaki et al., 2016).", "known_errors": "Our lab check was on faces of metals, clean and with atoms or small molecules. r²SCAN missed 19 measured shifts of the substrate's own top atoms by 0.07 eV on average, or 20% of their mean size (RPBE by 0.06 eV and PBEsol by 0.06 eV), and by 0.1 at most, and had the right sign in 15 of the 15 of 0.2 eV or more. It missed 34 binding energies by 0.20 eV on average, or 0.05% (RPBE by 0.26 eV and PBEsol by 0.27 eV), and by 0.7 at most. In a change of those from one species or surface to another it missed by 0.29 eV, or 23% of the changes' mean size. That met our own marks. It had no case like this one, with such a species on this sort of substrate, so these values' errors may be larger. A transition metal's own line in a compound is less sure: r²SCAN missed 6 measured shifts of Ti, Cr, Fe and Co between gases by 0.45 eV on average, or 18% (HSE06 by 0.30 eV). On the molecules by which we chose the PAW files, r²SCAN's shifts differed on average from those of all-electron PySCF, whose whole core relaxes, by 0.34 eV for Ru (5%; 3 molecules; 0.07 eV in the final-state part alone) and 0.03 eV for O (2%; 8 molecules; 0.05 eV in the final-state part alone). In tests on Al, Cu or Ru, a line moved by 0.02 eV on average and 0.07 at most with the holes twice as far apart, at the same coverage (6 holes, in PBEsol); by 0.01 eV on average and 0.02 at most with a finer k-mesh (6 holes, in PBEsol); by 0.04 eV on average and 0.14 at most with a cutoff of 600 eV and exact projectors (6 holes, in r²SCAN). At the top of a tall species the holes' distance moved one by 0.11 eV. No thicker slab of a metal was tested. No shift of a surface species from a free molecule was checked against measurements, and such a one also has the error of the face's vacuum level. The lines are for this coverage, and include the field of the species in the other cells. In three PBEsol tests outside metals, a quarter of the coverage moved a line by 0.14 to 0.37 eV, or 14 to 27% of the species' change to the vacuum level. A line also depends on its structure: bonds 0.02 Å shorter moved one molecule's Hf 4f by 0.22 eV.", "doubts_on_the_structure": ["It counts as whole, but has 3 Ru–O bonds stretched by over 18%, and so has gone part of the way to a reaction."], "substrate": {"about": "Its own lines are of a hole in a supercell of 96 atoms of the bulk crystal, at the slab's calculated lattice. The scales' crystals have lattices of their own, so even a pure metal's line can differ a little from the one that sets its scale.", "binding_energy_eV": {"Ru 3d5/2": {"r²SCAN": 279.99, "RPBE": 280.0, "PBEsol": 279.99}}, "clean_face's_work_function_eV": {"r²SCAN": 5.05, "RPBE": 4.87, "PBEsol": 5.17}, "work_function_with_the_species_in_r²SCAN_eV": 5.51}, "lines": [{"line": "Ru 3d5/2", "atom": "Ru1", "which_is": "Ru in RuO4, bonded to 4 O, and to Ru of the surface", "atoms_like_it_with_itself": 1, "bond_lengths_ang": {"O": [1.67, 2.05, 2.05, 2.13], "surface Ru": [2.41]}, "height_over_the_clean_face's_outermost_heavy_atom_ang": 2.1, "binding_energy_eV": {"r²SCAN": 281.36, "RPBE": 281.19, "PBEsol": 281.17}, "shifts": [{"from": "the substrate's own line", "eV": {"r²SCAN": 1.37, "RPBE": 1.19, "PBEsol": 1.18}, "initial-state_part_in_r²SCAN_eV": 1.45, "final-state_part_in_r²SCAN_eV": -0.08}, {"from": "free RuO4's Ru bonded to 4 O", "eV": {"r²SCAN": -9.24, "RPBE": -8.82, "PBEsol": -8.5}, "initial-state_part_in_r²SCAN_eV": -4.76, "final-state_part_in_r²SCAN_eV": -4.48}], "in_r²SCAN": {"bader_charge_without_and_with_the_hole_e": [1.32, 0.91], "species'_gain_of_bader_electrons_with_the_hole": 1.15, "correction_for_the_hole's_images_already_included_eV": 0.0}}, {"line": "O 1s", "atom": "O2", "which_is": "O in RuO4, bonded to Ru, and to 3 Ru of the surface", "atoms_like_it_with_itself": 1, "bond_lengths_ang": {"Ru": [2.13], "surface Ru": [2.06, 2.06, 2.17]}, "height_over_the_clean_face's_outermost_heavy_atom_ang": 1.4, "binding_energy_eV": {"r²SCAN": 530.39, "RPBE": 530.49, "PBEsol": 530.74}, "shifts": [{"from": "free RuO4's O bonded to Ru", "eV": {"r²SCAN": -3.87, "RPBE": -3.79, "PBEsol": -3.49}, "initial-state_part_in_r²SCAN_eV": -0.53, "final-state_part_in_r²SCAN_eV": -3.34}], "in_r²SCAN": {"bader_charge_without_and_with_the_hole_e": [-0.91, -0.68], "species'_gain_of_bader_electrons_with_the_hole": 0.84, "correction_for_the_hole's_images_already_included_eV": 0.0}}, {"line": "O 1s", "atom": "O3", "which_is": "O in RuO4, bonded to Ru, and to 2 Ru of the surface", "atoms_like_it_with_itself": 2, "bond_lengths_ang": {"Ru": [2.05], "surface Ru": [2.03, 2.05]}, "height_over_the_clean_face's_outermost_heavy_atom_ang": 1.6, "binding_energy_eV": {"r²SCAN": 529.61, "RPBE": 529.75, "PBEsol": 529.98}, "shifts": [{"from": "free RuO4's O bonded to Ru", "eV": {"r²SCAN": -4.66, "RPBE": -4.54, "PBEsol": -4.26}, "initial-state_part_in_r²SCAN_eV": -1.19, "final-state_part_in_r²SCAN_eV": -3.47}], "in_r²SCAN": {"bader_charge_without_and_with_the_hole_e": [-0.86, -0.66], "species'_gain_of_bader_electrons_with_the_hole": 0.85, "correction_for_the_hole's_images_already_included_eV": 0.0}}, {"line": "O 1s", "atom": "O4", "which_is": "O in RuO4, bonded to Ru", "atoms_like_it_with_itself": 1, "bond_lengths_ang": {"Ru": [1.67]}, "height_over_the_clean_face's_outermost_heavy_atom_ang": 3.4, "binding_energy_eV": {"r²SCAN": 529.23, "RPBE": 529.32, "PBEsol": 529.47}, "shifts": [{"from": "free RuO4's O bonded to Ru", "eV": {"r²SCAN": -5.04, "RPBE": -4.97, "PBEsol": -4.77}, "initial-state_part_in_r²SCAN_eV": -1.14, "final-state_part_in_r²SCAN_eV": -3.9}], "in_r²SCAN": {"bader_charge_without_and_with_the_hole_e": [-0.57, -0.5], "species'_gain_of_bader_electrons_with_the_hole": 1.0, "correction_for_the_hole's_images_already_included_eV": 0.0}}, {"line": "Ru 3d5/2", "atom": "Ru5", "which_is": "surface Ru bonded to 9 Ru, and to 2 O of the species", "atoms_like_it_with_itself": 2, "bond_lengths_ang": {"Ru": "2.60 to 2.89", "species O": [2.03, 2.06]}, "height_over_the_clean_face's_outermost_heavy_atom_ang": 0.1, "binding_energy_eV": {"r²SCAN": 280.23, "RPBE": 280.22, "PBEsol": 280.23}, "shifts": [{"from": "the substrate's own line", "eV": {"r²SCAN": 0.24, "RPBE": 0.23, "PBEsol": 0.23}, "initial-state_part_in_r²SCAN_eV": 0.3, "final-state_part_in_r²SCAN_eV": -0.06}], "in_r²SCAN": {"bader_charge_without_and_with_the_hole_e": [0.39, 0.07], "correction_for_the_hole's_images_already_included_eV": 0.0}}, {"line": "Ru 3d5/2", "atom": "Ru6", "which_is": "surface Ru bonded to 9 Ru, and to O of the species", "atoms_like_it_with_itself": 3, "bond_lengths_ang": {"Ru": "2.62 to 2.74", "species O": [2.05]}, "height_over_the_clean_face's_outermost_heavy_atom_ang": 0.1, "binding_energy_eV": {"r²SCAN": 279.94, "RPBE": 279.94, "PBEsol": 279.95}, "shifts": [{"from": "the substrate's own line", "eV": {"r²SCAN": -0.05, "RPBE": -0.06, "PBEsol": -0.04}, "initial-state_part_in_r²SCAN_eV": 0.01, "final-state_part_in_r²SCAN_eV": -0.06}], "in_r²SCAN": {"bader_charge_without_and_with_the_hole_e": [0.2, -0.09], "range_of_the_like_atoms'_initial-state_shifts_from_this_one_eV": [-0.12, 0.01], "correction_for_the_hole's_images_already_included_eV": 0.0}}, {"line": "Ru 3d5/2", "atom": "Ru7", "which_is": "surface Ru bonded to 9 Ru, and to Ru of the species", "atoms_like_it_with_itself": 1, "bond_lengths_ang": {"Ru": "2.56 to 2.82", "species Ru": [2.41]}, "height_over_the_clean_face's_outermost_heavy_atom_ang": 0.0, "binding_energy_eV": {"r²SCAN": 279.62, "RPBE": 279.66, "PBEsol": 279.67}, "shifts": [{"from": "the substrate's own line", "eV": {"r²SCAN": -0.37, "RPBE": -0.34, "PBEsol": -0.33}, "initial-state_part_in_r²SCAN_eV": -0.38, "final-state_part_in_r²SCAN_eV": 0.01}], "in_r²SCAN": {"bader_charge_without_and_with_the_hole_e": [0.0, -0.3], "correction_for_the_hole's_images_already_included_eV": 0.0}}], "agreement_of_the_functionals": {"shifts_whose_sign_they_agree_on": 7, "shifts_whose_sign_they_disagree_on": 0, "other_shifts_within_0.1_eV_of_zero_in_one_or_more": 1, "their_mean_span": "0.26 eV, or 8% of the shifts' mean size"}, "clean_face's_top_atoms'_binding_energies_in_r²SCAN_eV": ["Ru bonded to 9 Ru, 0.0 Å deep: 279.65", "Ru bonded to 12 Ru, 2.0 Å deep: 280.16"], "structure": {"about": "In Å, with z along the outward normal. The atoms with lines are numbered, and the rest of the species and the slab's nearest atoms follow.", "cell_ang": [[10.788, 0.0, 0.0], [-5.394, 9.343, 0.0], [0.0, 0.0, 20.0]], "atoms": ["Ru1 0.00 0.00 0.00", "O2 -1.74 -0.99 -0.72", "O3 0.84 -1.81 -0.46", "O4 0.88 0.49 1.33", "Ru5 -1.89 0.59 -2.03", "Ru6 -0.52 2.82 -2.01", "Ru7 0.92 0.54 -2.16", "O -1.14 1.64 -0.46", "Ru -0.45 -1.92 -2.03", "Ru 2.18 -1.84 -2.02", "Ru -3.22 -1.85 -2.06", "Ru 2.24 1.29 -4.22", "Ru 0.86 -1.07 -4.18", "Ru -0.51 1.29 -4.18", "Ru -3.18 1.27 -4.17", "Ru -3.21 2.83 -2.13", "Ru -1.82 3.61 -4.15", "Ru 2.22 2.85 -2.14", "Ru 3.57 0.51 -2.13", "Ru 0.85 3.62 -4.16", "Ru -1.83 5.18 -2.11", "Ru -4.59 0.51 -2.13", "Ru 0.84 5.17 -2.12", "Ru -1.86 -1.07 -4.19", "Ru 0.84 -4.19 -2.13", "Ru 3.53 5.12 -2.13"]}, "run_times": ["the ground state of a slab in VASP, in PBEsol and then RPBE and then r²SCAN (69 atoms): 1,026 s on 16 vCPUs (Intel Xeon).", "a core hole of a slab in VASP, in PBEsol and then RPBE and then r²SCAN, 7 runs (69 atoms): 1,609 to 3,734 s each on 16 vCPUs (AMD EPYC, Intel Xeon)."]}